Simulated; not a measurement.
{"formula": "CaBi6V4O20", "space_group": "P-1", "property": "point defect", "of": {"defect": "Pb on Bi's site", "site": ["Bi", "2i", 0.1975, 0.7113, 0.6714]}, "method": {"name": "r²SCAN supercell at one k-point, searched from several starting structures in PBEsol, corrected for its size, and set against HSE06's band edges", "program": "VASP 6.6.1, with our DFT code for the band edges and the permittivity, and pydefect 0.10.1 for the correction", "known_error": "Twenty-four acceptors' levels were 0.26 eV from measured ones on average, and mostly too deep; formation energies were 0.5 eV off for Schottky and Frenkel pairs, nearly all in halides, and a like calculation of neutral oxygen vacancies was 0.8 eV off."}, "notes": ["Spin–orbit coupling is left out, and could move a level in the 6p shell of Pb by half an eV or more, though hardly one in its 6s shell.", "Only the nearest neighbours are listed, so longer bonds may be left out. In such a compound of Bi and V, HSE06's gap may be too wide as well as too narrow, and the levels' depths err with it. The edges' error also passes into the formation energies of charged states, and of those with a shallow or localised carrier.", "The remaining notes are on the crystal's structure and ground state.", "With spin–orbit coupling a gap in r²SCAN is usually too narrow, so it needn't be nearer the real one than the gap without."], "caution": "The crystal's structure or ground state is in some doubt; see the notes after the results.", "structure": {"cell": {"a": 7.069, "b": 7.882, "c": 9.441, "alpha": 106.35, "beta": 94.35, "gamma": 112.91}, "sites": [["Ca", "1a", 0, 0, 0], ["Bi", "2i", 0.1975, 0.7113, 0.6714], ["Bi", "2i", 0.3491, 0.1334, 0.5214], ["Bi", "2i", 0.4205, 0.7896, 0.0699], ["V", "2i", 0.0553, 0.2704, 0.7635], ["V", "2i", 0.3363, 0.3845, 0.2543], ["O", "2i", 0.0611, 0.8052, 0.4214], ["O", "2i", 0.0961, 0.2243, 0.2652], ["O", "2i", 0.1181, 0.8355, 0.1341], ["O", "2i", 0.1653, 0.5232, 0.8351], ["O", "2i", 0.2462, 0.1882, 0.7595], ["O", "2i", 0.3366, 0.9094, 0.8939], ["O", "2i", 0.3449, 0.2925, 0.0697], ["O", "2i", 0.3565, 0.6188, 0.3082], ["O", "2i", 0.4488, 0.9651, 0.6286], ["O", "2i", 0.4675, 0.6226, 0.6332]], "relaxed_in": "r²SCAN", "starting_structure": "a calculated one from the Materials Cloud three-dimensional crystals database, as copied in the data set Massive Atomic Diversity"}, "values": {"host_band_gap_eV": 3.98, "stable_charges": [1, -1], "transition_levels": [{"charges": "+1/-1", "above_valence_band_eV": 0.98, "below_conduction_band_eV": 3.0}], "formation_energy_with_fermi_level_at_valence_band_top_eV": {"+1": 0.36, "-1": 2.32}, "formation_energy_with_fermi_level_in_mid_gap_eV": 0.33, "growth_for_these_energies": {"favours_the_defect": "most", "chemical_potentials_from_elements_at_0_K_eV": {"Pb": -1.85, "Bi": -1.83}, "in_equilibrium_with": ["O₂ gas at 1000 K and 1 bar", "solid BiVO₄ from the Materials Project", "solid CaBiVO₅ from the Materials Project", "solid PbBi₆V₄O₂₀ from the Materials Project"]}}, "ground_state": {"method": "r²SCAN", "program": "our DFT code", "energy_above_hull_meV_per_atom": 0, "magnetic_order": "none"}, "notes_on_the_results": {"notes": ["Charges from +1 to −1 were calculated, in a supercell of 93 atoms whose images lie 10.5 Å apart. There, at one mean-value k-point, away from Γ, VASP relaxed eleven defect structures with PBEsol, and then, with r²SCAN, the best at each charge that the defect held. A relaxation stops, often at its first step in the second functional, once it is predicted to gain under 4 meV more in the first or 8 meV in the second, and that gain is counted. One that runs out of steps may have up to 50 meV left. The size correction (after Kumagai and Oba) uses a static permittivity of 23 to 79 by axis. Of three sites it is on the one that is lowest at a charge of −1, by 0.04 and 0.12 eV in PBEsol. Its other charges were started only there, and on another site its levels may differ.", "Aligned by the mean electrostatic potential, HSE06's valence-band top lies 0.47 eV below r²SCAN's, and its conduction-band bottom 0.43 eV above r²SCAN's, whose gap is 3.08 eV with the supercell's settings. These values leave out spin–orbit coupling, which narrows the ground state's gap by 0.16 eV. Unless it is said below, a deep level stays put while those edges move, so its depth changes by that edge's shift.", "The level (+1/−1) takes more than one electron at once (negative U), and there the charge 0 lies 0.12 eV higher with its hole self-trapped (and its self-interaction taken out).", "At a charge of −1, it has 5 O at 2.30 to 2.57 Å, where Bi had 5 O at 2.11 to 2.40 Å. At a charge of +1, it has 5 O at 2.12 to 2.24 Å, where Bi had 5 O at 2.11 to 2.40 Å.", "The following capture's numbers are only for information, and aren't settled, since one of its two states is never stable. At a charge of 0 the defect can capture an electron from the conduction-band bottom, which frees 3.12 eV. The atoms then move, by 4.9 amu^½ Å in mass-weighted distance, and give 0.87 eV to phonons, so the emission peaks at 2.25 eV. Of that relaxation, 0.29 eV is the correction for the cell's size, mostly for the ions' polarisation beyond it. The motion and its forces are only those within the cell. By the forces that set off that motion, the phonons' mean energy is 59 meV, and so the Huang–Rhys factor is 15. That makes the band 0.53 eV wide at half its height in the cold, and 0.59 eV at 300 K. The two states' parabolas cross 1.5 eV up, which is the classical barrier to capture without light. Any error in HSE06's gap passes into these energies. This capture is at the level (0/−1), 0.86 eV above the valence-band top and 3.12 eV below the conduction-band bottom. That isn't among the levels above, since the state at a charge of 0 misses being stable by 0.12 eV where it comes nearest. In that state the hole traps itself. 31% of its orbital is on one Pb, with 28% in all on three O nearby. The Pb's 5 bonds to O, of 2.30 to 2.57 Å, shorten by between 0.11 and 0.18 Å. The Pb moves 0.24 Å relative to those neighbours.", "With the Fermi level at the valence-band top, the formation energy is 1.46 eV at a charge of 0. By these runs that charge is never stable.", "O₂ is taken as no richer than at 1000 K and 1 bar, and all else is at 0 K. With the Fermi level less than 1.66 eV below the conduction-band bottom its energy is below zero, so it would form until it had pushed the Fermi level back.", "The remaining notes are on the crystal's structure and ground state.", "The ground state's band edges weren't searched for again with spin–orbit coupling, so its gap with that may be too wide.", "Without spin–orbit coupling, a wide gap in r²SCAN of an oxide of Bi is typically within about 10% of the measured edge of absorption."]}, "run_times": {"this_property": ["Our DFT code, r²SCAN single point (31 atoms, 24 k-points): 11 s on 16 vCPUs (AMD EPYC).", "Our DFT code, HSE06 single point with band energies (31 atoms, 18 k-points, bands at 4 k-points): 3.7 min on 16 vCPUs (AMD EPYC).", "Our DFT code, r²SCAN single point with band energies (31 atoms, 48 k-points, bands at 4 k-points): 14 s on 16 vCPUs (AMD EPYC).", "Our DFT code, r²SCAN DFPT Γ-point phonons, permittivity and Born charges with their ground state (31 atoms, 24 k-points, further k-points of its own for the field's response): 2.0 min on 16 vCPUs (AMD EPYC).", "Our DFT code, r²SCAN DFPT Γ-point phonons with their ground state (31 atoms, 100 k-points): 6.3 min on 16 vCPUs (AMD EPYC).", "pydefect, finite-size charge corrections, 17 runs: 2 to 6 s each on 4 vCPUs (AMD EPYC), summing to 56 s.", "Its runs, timed or not, include those on the perfect crystal, and any on an element, but not those behind its hull of competing phases."]}}